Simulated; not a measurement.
{"formula": "BiCuS3", "space_group": "Pnma", "property": "relaxed structure and formation energy", "method": {"name": "r²SCAN", "program": "dft", "known_error": "On compounds other than oxides and halides in our tests, it missed measured formation enthalpies by 0.06 eV per atom and volumes by 1.6% on average. Its competing phases and elements may have used any of our builds. Put on one zero, their energies agreed within 0.13 meV per atom in nine of ten, but about one magnetic run in fifty ended in another state."}, "notes": ["A learned potential took the relaxation's first steps, and DFT finished it. No distortion of lower symmetry was looked for, except any that an order of spins or orbitals brings, so the crystal may be unstable against one.", "The values with spin–orbit coupling rest on a further run, with no atom moved. All the others leave it out. In our tests on four compounds of Pb, formation energies lay 0.12 eV per atom below measured enthalpies on average without the coupling, and 0.03 below with it.", "The hull is built from a list of measured and predicted phases of these elements, in the same method. Most of those were relaxed by a learned potential and then loosely by DFT, which in a few left the potential's cell as it was.", "In our tests the cohesive energies of 22 transition metals missed by 0.4 eV per atom on average, and a compound carries its elements' errors in proportion.", "Without spin–orbit coupling, which lowers free atoms of Tl, Pb, Bi and Po, the cohesive energy is too high.", "A label such as S1 counts that element's sites, in the structure's order.", "The formation energy is relative to rhombohedral Bi, fcc Cu and orthorhombic S₈.", "Our list of phases has no other structure of this formula, so none was compared.", "Its two gaps alone don't show whether spin–orbit coupling has inverted the bands.", "r²SCAN puts Cu's and Ag's filled d levels too high, so such a compound's gap is typically 0.6 to 1.1 eV too narrow, and can close.", "With spin–orbit coupling a gap in r²SCAN is usually too narrow, unless the bands are inverted, so it needn't be nearer the real one than the gap without."], "caution": "Some of these results are doubtful; see the notes after them.", "structure": {"cell": {"a": 6.484, "b": 10.592, "c": 6.609}, "sites": [["Bi", "4a", 0, 0, 0], ["Cu", "4c", 0.1889, 0.25, 0.3977], ["S", "4c", 0.0471, 0.25, 0.0874], ["S", "8d", 0.08, 0.0699, 0.5824]], "relaxed_in": "r²SCAN", "before_relaxation": {"source": "a calculated one from the Alexandria database", "space_group": "Pnma", "cell": {"a": 6.586, "b": 10.674, "c": 6.652}, "sites": [["Bi", "4a", 0, 0, 0], ["Cu", "4c", 0.189, 0.25, 0.3944], ["S", "4c", 0.041, 0.25, 0.0882], ["S", "8d", 0.0824, 0.0681, 0.5811]]}}, "values": {"formation_energy_eV_per_atom": -0.223, "energy_above_hull_meV_per_atom": 108, "cohesive_energy_eV_per_atom": 3.23, "band_gap_eV": 0.45, "gap_is_direct": false, "least_direct_gap_eV": 0.7, "density_g_per_cm3": 5.4, "volume_Å3_per_atom": 22.69, "magnetic_order": "none", "formation_energy_with_spin_orbit_eV_per_atom": -0.169, "band_gap_with_spin_orbit_eV": 0.2, "least_direct_gap_with_spin_orbit_eV": 0.24, "dimensions_of_bonding": 3, "is_polar": false, "nearest_neighbours_Å": {"S–S": 2.11, "Cu–S": 2.25, "Bi–S": 2.73}, "neighbours": {"Bi": "6 S (2 at 2.73, 2 at 2.87 and 2 at 2.90 Å) [BiS₆ octahedron, angles 84 to 96°]", "Cu": "4 S (1 at 2.25, 1 at 2.32 and 2 at 2.37 Å) [CuS₄ tetrahedron, angles 106 to 117°]", "S1": "2 Cu at 2.25 and 2.32 Å (112° apart) and 2 Bi at 2.73 Å", "S2": "1 S at 2.11 Å, 1 Cu at 2.37 Å (S–S–Cu 116°) and 2 Bi at 2.87 and 2.90 Å"}, "shortest_distances_of_other_pairs_Å": {"Bi–Cu": 3.4, "Cu–Cu": 3.78}, "lowest_mixture_of_other_formulas": [{"formula": "Bi2S3", "space_group": "Pnma", "share_of_atoms": 0.5, "formation_energy_eV_per_atom": -0.427, "structure_is_from": "the Materials Project"}, {"formula": "CuS", "space_group": "R-3m", "share_of_atoms": 0.4, "formation_energy_eV_per_atom": -0.293, "structure_is_from": "our own calculations"}, {"formula": "S", "share_of_atoms": 0.1}], "energy_above_that_mixture_meV_per_atom": 108}, "notes_on_the_results": {"notes": ["With a gap as narrow as this crystal's, r²SCAN can put the wrong valley lowest, as it does in Ge.", "Through its 6 S, Bi shares edges with 2 Cu, and corners with 6 Bi (Bi–S–Bi 106 to 152°) and 4 Cu. Through its 4 S, Cu shares edges with 2 Bi, and corners with 4 Bi and 2 Cu (Cu–S–Cu 112°).", "The CuS in the mixture lies 8 meV per atom below a measured form, which is in space group P6_3/mmc (COD 9009723).", "No moments survive from a start with parallel spins.", "The band gap is indirect, from Γ to a point near k = (0.33, 0, 0.33). The least direct gap lies at Γ. Here k is in the reciprocal axes of the conventional cell."]}, "run_times": {"relaxation_and_ground_state": ["The learned potential PET-MAD, first guess at the structure, which DFT may not use (20 atoms): 13 s on 4 vCPUs (AMD EPYC).", "r²SCAN single point, 3 runs (20 atoms): from 14 s (36 k-points) to 25 s (90 k-points) on 4 vCPUs (AMD EPYC), summing to 62 s.", "r²SCAN single point (20 atoms, 128 k-points): 13 s on 16 vCPUs (AMD EPYC).", "r²SCAN relaxation (20 atoms, 48 k-points, 7 steps): 15 s on 16 vCPUs (AMD EPYC).", "r²SCAN single point with band energies, 2 runs (20 atoms, 75 k-points): 11 s (bands at 23 k-points) and 21 s (bands at 81 k-points) on 16 vCPUs (AMD EPYC).", "r²SCAN+SOC single point with band energies, 2 runs (20 atoms, 36 k-points): 21 s (bands at 14 k-points) and 27 s (with a search for the band edges over many further k-points) on 16 vCPUs (AMD EPYC).", "Together these used 34 vCPU-minutes."]}}